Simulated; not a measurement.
{"series": "Fluorite oxides with 2 La on cation sites and 1 anion vacancy, in a cell of 32 formula units, as a (111) film at +2% strain", "what_changes": "the host", "about": "These values are gathered from the members' own records, and the series may have further members that aren't given here. A pair of members is compared in the methods that have both. The methods disagree on it if two put it in opposite orders, each by more than any stated margin, and it's otherwise too close to tell if one is within that margin. Signs are counted likewise. A percentage is null where the mean size is within the margin. Agreement between methods doesn't show that they're right.", "quantities": [{"quantity": "the monoclinic (P2₁/c) phase's energy over that of the polar phase in the film's named orientation, in meV per formula unit"}, {"quantity": "the tetragonal (P4₂/nmc) phase's energy over that of the polar phase in the film's named orientation, in meV per formula unit"}, {"quantity": "the best-oriented polar phase's energy over that of the polar phase in the film's named orientation, in meV per formula unit"}, {"quantity": "the polar phase's gap, in eV", "methods_and_checks": ["DFT, from structures that the learned potential PET-MAD proposed. Each semilocal functional has its own relaxations, and any other method is a single point on those of r²SCAN+rVV10. A film is a bulk cell, strained from its own composition's stress-free polar phase. The gap counts a defect's level. The nearest checks against measurements follow. The HSE06 gap, against a film of Hf0.5Zr0.5O2: 6% too high on 1 value (mark 10%). This met our marks."], "members": [{"member": "Hf0.5Zr0.5O2", "r²SCAN+rVV10": 3.97, "r²SCAN": 3.99, "PBEsol": 3.49, "LDA": 3.48, "HSE06": 5.03}, {"member": "HfO2", "r²SCAN+rVV10": 4.02, "r²SCAN": 4.06, "PBEsol": 3.55, "LDA": 3.53, "HSE06": 5.1}, {"member": "ZrO2", "r²SCAN+rVV10": 3.87, "r²SCAN": 3.91, "PBEsol": 3.43, "LDA": 3.41, "HSE06": 4.94}], "agreement": {"margin": 0.03, "all methods": {"on_each_member's_sign": {"agree": 3, "disagree": 0}, "on_each_pair's_order": {"agree": 3, "disagree": 0}}, "r²SCAN against r²SCAN+rVV10": {"on_each_member's_sign": {"agree": 3, "disagree": 0}, "on_each_pair's_order": {"agree": 3, "disagree": 0}, "mean_difference": 0.0333, "mean_absolute_difference_as_percent_of_the_mean_size": 0.8, "mean_absolute_difference_in_changes_between_members_as_percent_of_their_mean_size": 13.3}, "PBEsol against r²SCAN+rVV10": {"on_each_member's_sign": {"agree": 3, "disagree": 0}, "on_each_pair's_order": {"agree": 3, "disagree": 0}, "mean_difference": -0.463, "mean_absolute_difference_as_percent_of_the_mean_size": 11.7, "mean_absolute_difference_in_changes_between_members_as_percent_of_their_mean_size": 26.7}, "LDA against r²SCAN+rVV10": {"on_each_member's_sign": {"agree": 3, "disagree": 0}, "on_each_pair's_order": {"agree": 3, "disagree": 0}, "mean_difference": -0.48, "mean_absolute_difference_as_percent_of_the_mean_size": 12.1, "mean_absolute_difference_in_changes_between_members_as_percent_of_their_mean_size": 20.0}, "HSE06 against r²SCAN+rVV10": {"on_each_member's_sign": {"agree": 3, "disagree": 0}, "on_each_pair's_order": {"agree": 3, "disagree": 0}, "mean_difference": 1.07, "mean_absolute_difference_as_percent_of_the_mean_size": 27.1, "mean_absolute_difference_in_changes_between_members_as_percent_of_their_mean_size": 13.3}}}, {"quantity": "the barrier to uniform reversal by the tetragonal structure, in meV per formula unit"}, {"quantity": "the barrier to uniform reversal across the cation planes, in meV per formula unit"}, {"quantity": "the barrier on the lowest free path found, in meV per formula unit"}, {"quantity": "the polarisation that reverses by the tetragonal structure, in μC/cm²", "methods_and_checks": ["DFT, from structures that the learned potential PET-MAD proposed. Each semilocal functional has its own relaxations, and any other method is a single point on those of r²SCAN+rVV10. A film is a bulk cell, strained from its own composition's stress-free polar phase. The nearest checks against measurements follow, for r²SCAN+rVV10. The polarisation by the tetragonal route, against spontaneous ones inferred from Y-doped HfO2 films: 12% off on 3 values (mark 20%). This met our marks. That polarisation, against √3 times the remanent one of (111) HfO2 films with Ce, Y or Zr: 2.1 times as large on 5 values (mark 20%); the changes are 46% off; 2 of 2 go the right way. This missed our marks. A remanent value counts only the part of a film that is polar and switches."], "members": [{"member": "Hf0.5Zr0.5O2", "r²SCAN+rVV10": 41.8, "r²SCAN": 39.1, "PBEsol": 42.2, "LDA": 44.7}, {"member": "HfO2", "r²SCAN+rVV10": 42.5, "r²SCAN": 39.8, "PBEsol": 42.8, "LDA": 45.6}, {"member": "ZrO2", "note": "Its own record lists a doubt. In r²SCAN, the reversed state of the route by the tetragonal structure relaxed to a structure nearer to the tetragonal phase.", "r²SCAN+rVV10": 39.0, "PBEsol": 40.5, "LDA": 42.7}], "agreement": {"margin": 0.3, "all methods": {"on_each_member's_sign": {"agree": 3, "disagree": 0}, "on_each_pair's_order": {"agree": 3, "disagree": 0}}, "PBEsol against r²SCAN+rVV10": {"on_each_member's_sign": {"agree": 3, "disagree": 0}, "on_each_pair's_order": {"agree": 3, "disagree": 0}, "mean_difference": 0.733, "mean_absolute_difference_as_percent_of_the_mean_size": 1.8, "mean_absolute_difference_in_changes_between_members_as_percent_of_their_mean_size": 34.3}, "LDA against r²SCAN+rVV10": {"on_each_member's_sign": {"agree": 3, "disagree": 0}, "on_each_pair's_order": {"agree": 3, "disagree": 0}, "mean_difference": 3.23, "mean_absolute_difference_as_percent_of_the_mean_size": 7.9, "mean_absolute_difference_in_changes_between_members_as_percent_of_their_mean_size": 22.9}, "r²SCAN against r²SCAN+rVV10": {"on_each_member's_sign": {"agree": 2, "disagree": 0}, "on_each_pair's_order": {"agree": 1, "disagree": 0}, "mean_difference": -2.7, "mean_absolute_difference_as_percent_of_the_mean_size": 6.4, "mean_absolute_difference_in_changes_between_members_as_percent_of_their_mean_size": 0.0}}}, {"quantity": "the polarisation that reverses across the cation planes, in μC/cm²", "methods_and_checks": ["DFT, from structures that the learned potential PET-MAD proposed. Each semilocal functional has its own relaxations, and any other method is a single point on those of r²SCAN+rVV10. A film is a bulk cell, strained from its own composition's stress-free polar phase. The nearest checks against measurements follow, for r²SCAN+rVV10. The polarisation by the tetragonal route, against spontaneous ones inferred from Y-doped HfO2 films: 12% off on 3 values (mark 20%). This met our marks. That polarisation, against √3 times the remanent one of (111) HfO2 films with Ce, Y or Zr: 2.1 times as large on 5 values (mark 20%); the changes are 46% off; 2 of 2 go the right way. This missed our marks. A remanent value counts only the part of a film that is polar and switches."], "members": [{"member": "Hf0.5Zr0.5O2", "r²SCAN+rVV10": 68.9, "r²SCAN": 70.9, "PBEsol": 69.3, "LDA": 68.7}, {"member": "HfO2", "r²SCAN+rVV10": 69.9, "r²SCAN": 71.8, "PBEsol": 70.0, "LDA": 69.2}, {"member": "ZrO2", "r²SCAN+rVV10": 69.7, "r²SCAN": 71.8, "PBEsol": 70.0, "LDA": 69.8}], "agreement": {"margin": 0.3, "all methods": {"on_each_member's_sign": {"agree": 3, "disagree": 0}, "on_each_pair's_order": {"agree": 2, "disagree": 0, "too_close_to_tell": 1}}, "r²SCAN against r²SCAN+rVV10": {"on_each_member's_sign": {"agree": 3, "disagree": 0}, "on_each_pair's_order": {"agree": 2, "disagree": 0, "too_close_to_tell": 1}, "mean_difference": 2.0, "mean_absolute_difference_as_percent_of_the_mean_size": 2.9, "mean_absolute_difference_in_changes_between_members_as_percent_of_their_mean_size": 20.0}, "PBEsol against r²SCAN+rVV10": {"on_each_member's_sign": {"agree": 3, "disagree": 0}, "on_each_pair's_order": {"agree": 2, "disagree": 0, "too_close_to_tell": 1}, "mean_difference": 0.267, "mean_absolute_difference_as_percent_of_the_mean_size": 0.4, "mean_absolute_difference_in_changes_between_members_as_percent_of_their_mean_size": 30.0}, "LDA against r²SCAN+rVV10": {"on_each_member's_sign": {"agree": 3, "disagree": 0}, "on_each_pair's_order": {"agree": 2, "disagree": 0, "too_close_to_tell": 1}, "mean_difference": -0.267, "mean_absolute_difference_as_percent_of_the_mean_size": 0.5, "mean_absolute_difference_in_changes_between_members_as_percent_of_their_mean_size": 80.0}}}]}